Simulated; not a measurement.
{"formula": "HfTeO5", "space_group": "C2/c", "property": "effective masses", "method": {"name": "r²SCAN without spin–orbit coupling or phonons, as the bare bands' conductivity masses, averaged over each edge's carriers at 300 K", "program": "The DFT code and BoltzTraP2 26.3.1", "known_error": "In our tests against HSE06 with spin–orbit coupling, r²SCAN's mean masses were 8% off for the electrons of 12 semiconductors and 13% off for the holes of nine, which were mostly too light."}, "notes": ["A carrier's mass is the harmonic mean over directions.", "The distance to the next band is the least at one k-point, among the states within 0.1 eV of the edge.", "Coordinates of k are in the reciprocal axes of the conventional cell.", "The remaining notes are on the crystal's structure and ground state.", "The gap in r²SCAN is typically 20 to 30% too narrow, by our tests."], "structure": {"cell": {"a": 8.514, "b": 6.193, "c": 7.339, "beta": 115.41}, "sites": [["Hf", "4e", 0, 0.4636, 0.25], ["Te", "4a", 0, 0, 0], ["O", "4e", 0, 0.1047, 0.25], ["O", "8f", 0.0122, 0.3045, 0.966], ["O", "8f", 0.2409, 0.023, 0.6256]], "relaxed_in": "r²SCAN", "starting_structure": "a calculated one from the Alexandria database"}, "values": {"electron_mass_mₑ": 0.57, "electron_masses_by_direction_mₑ": {"normal to the bc plane": 0.35, "along b": 0.64, "along c": 1.2}, "electron_density_of_states_mass_mₑ": 0.63, "effective_density_of_conduction_states_at_300_K_per_cm3": 1.2e+19, "conduction_bottom_at": "zone-boundary point k = (1, 0, 0)", "distance_to_the_next_conduction_band_eV": 1.93, "hole_mass_mₑ": 2.1, "hole_masses_by_direction_mₑ": {"along b": 1.6, "normal to the bc plane": 1.7, "along c": 4.9}, "hole_density_of_states_mass_mₑ": 2.3, "effective_density_of_valence_states_at_300_K_per_cm3": 8.5e+19, "valence_top_at": "Γ", "distance_to_the_next_valence_band_eV": 0.19}, "ground_state": {"method": "r²SCAN", "program": "dft", "energy_above_hull_meV_per_atom": 0, "magnetic_order": "none"}, "run_times": {"this_property": ["r²SCAN single point with band energies, 5 runs (14 atoms, 63 k-points): from 8 s (bands at 86 k-points) to 23 s (bands at 301 k-points) on 16 vCPUs (AMD EPYC), summing to 71 s.", "BoltzTraP2, band interpolation and Boltzmann transport (14 atoms, 3 bands, 608 irreducible k-points): 5 s on 4 vCPUs (Intel Xeon).", "Together these used 19 vCPU-minutes."]}}